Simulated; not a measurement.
{"formula": "GeSb2Te4", "space_group": "R-3m", "property": "Seebeck coefficient against doping and temperature", "of": {"carriers": "holes"}, "method": {"name": "Boltzmann equation at a constant relaxation time, on HSE06's bands with spin–orbit coupling, as our own script fitted them to its levels and r²SCAN's", "program": "The DFT code and BoltzTraP2 26.3.1", "known_error": "In our tests on five undoped semimetals at 300 K, it had the wrong sign in two, and missed the measured coefficients by 8 to 79 μV/K, while it gave another, Fe₂VAl, a false gap of about 1 eV. In our tests on 16 doped crystals with gaps under 1 eV in r²SCAN, it missed 66 measured coefficients by 20 μV/K in the median, and nine in ten by under 70. Our checks add no k-points between the lines that a note describes, so a value can occasionally be off by several times what they show, above all where many bands cross near an edge, as in a supercell."}, "notes": ["The undoped values hang on the gap, and the coefficient above all on the assumption that electrons and holes have the same relaxation time. At 300 K they hold only for a perfect crystal, since a real one's defects can outnumber so few carriers.", "Each mass is that of one parabolic band with as many holes and the same conductivity or Seebeck coefficient. Those are of the holes alone, and count the undoped crystal's own among them.", "The values without an axis are for grains of all orientations side by side.", "While one sign of carrier conducts, the coefficient depends on how the relaxation time changes with energy, and not on its length. The second set of values has scattering in proportion to the density of states, which in doped crystals missed measurements by more, nearly always falling short, and sometimes had the wrong sign.", "Doping only moves the Fermi level in the static crystal's bands, which is crude at 10²¹ per cm³. Phonon drag and polarons are left out, and whether the crystal can be so doped or so heated isn't calculated.", "The remaining notes are on the crystal's structure and ground state.", "Without spin–orbit coupling, a narrow gap in r²SCAN+rVV10 of a compound of Sb, Te, Hg or Tl can be too wide as well as too narrow.", "With spin–orbit coupling a gap in r²SCAN+rVV10 is usually too narrow, so it needn't be nearer the real one than the gap without."], "structure": {"cell": {"a": 4.26, "c": 41.376}, "sites": [["Ge", "3a", 0, 0, 0], ["Sb", "6c", 0, 0, 0.4224], ["Te", "6c", 0, 0, 0.1302], ["Te", "6c", 0, 0, 0.2928]], "relaxed_in": "r²SCAN+rVV10", "starting_structure": "a calculated one from the Alexandria database"}, "values": {"net_doping_per_cm3": [1e+18, 1e+19, 1e+20, 1e+21], "seebeck_coefficient_microvolt_per_K": {"300 K": [232, 137, 107, 34], "600 K": [191, 284, 177, 63], "900 K": [63, 212, 228, 95]}, "seebeck_coefficient_with_scattering_by_density_of_states_microvolt_per_K": {"300 K": [140, 2, 14, -8], "600 K": [121, 91, 15, -3], "900 K": [35, 78, 46, 6]}, "seebeck_coefficient_by_axis_microvolt_per_K": {"a": {"300 K": [231, 133, 98, 31], "600 K": [176, 271, 165, 59], "900 K": [43, 192, 216, 91]}, "c": {"300 K": [255, 191, 172, 42], "600 K": [357, 395, 240, 74], "900 K": [209, 338, 282, 109]}}, "conductivity_over_relaxation_time_1e18_per_ohm_m_s": {"300 K": [0.28, 1.9, 12, 82], "600 K": [0.37, 1.5, 12, 76], "900 K": [1.6, 1.9, 10, 69]}, "conductivity_over_relaxation_time_by_axis_1e18_per_ohm_m_s": {"a": {"300 K": [0.41, 2.7, 16, 91], "600 K": [0.51, 2.0, 15, 85], "900 K": [2.0, 2.5, 13, 78]}, "c": {"300 K": [0.043, 0.33, 4.4, 64], "600 K": [0.09, 0.46, 5.4, 58], "900 K": [0.56, 0.8, 5.5, 52]}}, "undoped_seebeck_coefficient_microvolt_per_K": {"300 K": 41, "600 K": 51, "900 K": 41}, "undoped_seebeck_coefficient_with_scattering_by_density_of_states_microvolt_per_K": {"300 K": 133, "600 K": 67, "900 K": 27}, "undoped_seebeck_coefficient_by_axis_microvolt_per_K": {"a": {"300 K": 37, "600 K": 37, "900 K": 22}, "c": {"300 K": 134, "600 K": 222, "900 K": 184}}, "undoped_conductivity_over_relaxation_time_1e18_per_ohm_m_s": {"300 K": 0.012, "600 K": 0.32, "900 K": 1.5}, "undoped_conductivity_over_relaxation_time_by_axis_1e18_per_ohm_m_s": {"a": {"300 K": 0.018, "600 K": 0.45, "900 K": 2.0}, "c": {"300 K": 0.0016, "600 K": 0.071, "900 K": 0.54}}, "undoped_carriers_of_each_sign_per_cm3": {"300 K": 2.2e+16, "600 K": 1.1e+18, "900 K": 7.1e+18}, "fermi_level_below_the_valence_band_top_eV": {"300 K": [0.01, 0.1, 0.22, 0.44], "600 K": [-0.07, 0.03, 0.18, 0.43], "900 K": [-0.09, -0.04, 0.13, 0.4]}, "conductivity_mass_in_electron_masses": {"300 K": [0.099, 0.15, 0.23, 0.34], "600 K": [0.17, 0.19, 0.24, 0.37], "900 K": [0.24, 0.25, 0.28, 0.41]}, "seebeck_mass_in_electron_masses": {"300 K": [0.13, 0.25, 0.84, 1.1], "600 K": [0.39, 0.48, 0.84, 1.1], "900 K": [0.72, 0.74, 0.9, 1.1]}, "highest_power_factor_over_relaxation_time_1e10_W_per_m_K2_s": {"300 K": 17, "600 K": 43, "900 K": 71}, "doping_at_that_power_factor_per_cm3": {"300 K": 2e+20, "600 K": 3e+20, "900 K": 4e+20}, "seebeck_coefficient_at_that_power_factor_microvolt_per_K": {"300 K": 88, "600 K": 127, "900 K": 144}, "with_a_coefficient_of_at_least_100_microvolt_per_K": {"highest_power_factor_over_relaxation_time_1e10_W_per_m_K2_s": {"300 K": 16}, "doping_at_that_power_factor_per_cm3": {"300 K": 1e+20}, "seebeck_coefficient_at_that_power_factor_microvolt_per_K": {"300 K": 100}}, "gap_of_these_bands_eV": 0.21}, "ground_state": {"method": "r²SCAN+rVV10", "program": "dft", "energy_above_hull_meV_per_atom": 8, "magnetic_order": "none"}, "notes_on_the_results": {"notes": ["The bands are r²SCAN's, corrected by a fit to HSE06's own levels at 40 k-points. Near the edges the fit misses a point that is left out of it by about 7 meV, on average.", "The bands have a gap of 0.21 eV, against a gap of 0.03 eV in r²SCAN with spin–orbit coupling. HSE06 was made self-consistent on a thin k-mesh, which can widen a narrow gap by about 0.05 eV.", "The sums count the calculated bands' states within 1.2 eV of the band edges, with BoltzTraP2's limit on the Fermi function's argument (fd._FD_XMAX) set to 60. For the second set, our script finds the mean squared velocity at each energy in bins of 0.005 meV, on up to eight randomly shifted k-meshes.", "BoltzTraP2 interpolated the bands from 2,586 k-points that symmetry leaves distinct, and misses further points near the edges by about 1 meV. The crystal's lattice planes lie up to 13.8 Å apart, so each k-point near a band edge was put on a line of 16 across the zone, at right angles to those planes. As a check, the sums were repeated with lines of half as many, and with a Fourier series that is smoother from one line to the next, and on a coarser mesh of the interpolated bands, each time with other random shifts. That changes the given tables of Seebeck coefficients and conductivities by 5% or less, with a coefficient's size taken as at least 86 μV/K and at most 500.", "The undoped crystal's own electrons and holes change the coefficient by 10 μV/K or more up to 10¹⁸ per cm³ at 600 K and up to 10¹⁹ at 900 K, and the second set's often at heavier doping and lower temperature too. Those values hang on the gap, and on giving electrons and holes the same relaxation time.", "The highest power factor is sought among the dopings of 10¹⁷ to 10²¹ per cm³ that give the coefficient the carriers' own sign, and leave the Fermi level within 0.5 eV of the gap. At 300 K its coefficient is under 100 μV/K in size, so the carriers' own conduction of heat would leave a poor thermoelectric."]}, "run_times": {"this_property": ["r²SCAN single point, 2 runs (7 atoms): 3 s (49 k-points) and 8 s (196 k-points) on 4 vCPUs.", "r²SCAN single point with band energies, 3 runs (7 atoms, 121 k-points): from 10 s (bands at 49 k-points) to 27 s (bands at 89 k-points) on 4 vCPUs, summing to 50 s.", "r²SCAN+SOC single point with band energies, 24 runs (7 atoms, 100 k-points): from 20 s (bands at 24 k-points) to 3.3 min (bands at 125 k-points) on 16 vCPUs, summing to 46 min.", "r²SCAN+SOC single point with band energies (7 atoms, 100 k-points, bands at 4 k-points): 57 s on 4 vCPUs (Intel Xeon).", "Gaussian-process model of a hybrid's correction to the bands, 3 runs: 1 s each on 4 vCPUs (Intel Xeon), summing to 3 s.", "HSE06+SOC single point with band energies, 2 runs (7 atoms, 16 k-points, light settings): 6.6 min (bands at 16 k-points) and 13 min (bands at 20 k-points) on 16 vCPUs.", "BoltzTraP2, band interpolation and Boltzmann transport, 4 runs (7 atoms, 7 bands): from 49 s (1,314 irreducible k-points) to 1.9 min (2,586 irreducible k-points) on 4 vCPUs (Intel Xeon), summing to 5.7 min.", "Together these used 18 vCPU-hours."]}}